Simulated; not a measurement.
{"formula": "Cs3MgH5", "space_group": "I4/mcm", "property": "elastic stiffness", "method": {"name": "r²SCAN, from the stresses under strains of about 1% with the atoms relaxed, at 0 K", "program": "dft", "known_error": "In our tests of r²SCAN on semiconductors and insulators without moments, the bulk modulus was typically 6% from the measured one (167 crystals), and the shear modulus 4%, mostly too high (57)."}, "notes": ["The constants are the independent ones, in Voigt's notation, with x along a and y in the plane of a and b.", "The first three moduli are a polycrystal's, as Hill's means of Reuss's and Voigt's bounds, and they give the sound speeds and the Debye temperature. The hydrostatic bulk modulus is a single crystal's, in the limit of zero pressure. The minimum conductivity is Cahill's estimate of what vibrations alone would carry in the same solid fully disordered, at high temperature, and isn't the crystal's.", "An elastically stable crystal can still have unstable vibrations.", "The remaining notes are on the crystal's structure and ground state.", "The gap in r²SCAN is typically 20 to 30% too narrow, by our tests."], "structure": {"cell": {"a": 8.327, "c": 12.77}, "sites": [["Cs", "4a", 0, 0, 0.25], ["Cs", "8h", 0.1792, 0.6792, 0], ["Mg", "4b", 0, 0.5, 0.25], ["H", "4c", 0, 0, 0], ["H", "16l", 0.1256, 0.6256, 0.3373]], "relaxed_in": "r²SCAN", "starting_structure": "a measured one, of the deuterated compound, from the Crystallography Open Database"}, "values": {"bulk_modulus_GPa": 12.3, "shear_modulus_GPa": 8.5, "young_modulus_GPa": 20.8, "poisson_ratio": 0.22, "elastically_stable": true, "elastic_constants_GPa": {"C11": 20.6, "C12": 6.5, "C13": 8.2, "C33": 24.1, "C44": 10.0, "C66": 9.1}, "density_g_per_cm3": 3.21, "hydrostatic_bulk_modulus_GPa": 12.2, "bulk_modulus_bounds_GPa": [12.2, 12.3], "shear_modulus_bounds_GPa": [8.4, 8.6], "universal_anisotropy_index": 0.15, "bulk_over_shear_modulus": 1.44, "young_moduli_along_x_y_z_GPa": [17.0, 17.0, 19.1], "linear_compressibilities_along_x_y_z_per_TPa": [30.7, 30.7, 20.6], "longitudinal_sound_speed_km_per_s": 2.71, "transverse_sound_speed_km_per_s": 1.63, "mean_sound_speed_km_per_s": 1.8, "debye_temperature_K": 185, "minimum_lattice_thermal_conductivity_W_per_m_K": 0.39}, "ground_state": {"method": "r²SCAN", "program": "dft", "energy_above_hull_meV_per_atom": 0, "magnetic_order": "none"}, "run_times": {"this_property": ["r²SCAN relaxation in a fixed cell for the elastic constants, 5 runs (18 atoms, 75 k-points): from 10 s (3 steps) to 19 s (4 steps) on 16 vCPUs (AMD EPYC), summing to 74 s."]}}